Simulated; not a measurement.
{"material": "amorphous SiO₂/largely crystalline HfO₂ with an oxide layer of 50% Ca and 50% Pr", "family": "dipole layers between amorphous silica and largely crystalline hafnia", "design": {"dopant": "Pr", "codopant": "Ca", "share": 50}, "added_cations_1e14_per_cm2": {"Ca": 3.63, "Pr": 3.63}, "method": "Learned potentials made this structure. NEP89 quenched the two films, and PET-MAD relaxed them, and then, with every mass set to 25 u, melted the middle of the stack at 5000 K, held it at 3200 K for 4.5 ps, cooled it to 1400 K in 9 ps and then to 100 K, and relaxed it. r²SCAN in our DFT code at 500 eV (PAW, Γ point, dipole correction) then relaxed it for up to 12 steps, towards 0.12 eV/Å. Atoms tagged 0 stayed where the potentials put them, and those tagged 2 moved as one body. The undoped stacks' and crystalline oxides' values were calculated beforehand in our DFT code, with the same PAW files. A threshold shift is the vacuum step of a blank, which is the same stack with a layer of HfO₂, less this stack's. The learned potential is poor for open 4f shells, so it melted La in place of Pr, and only the DFT relaxation tells the two apart. There Pr is trivalent, with its 4f electrons held in the core, so their levels are left out of the gap.", "check_against_measurements": "This method missed its check: for six elements, differences between mean shifts were 0.32 V off, where 0.25 was allowed and predicting no change gives 0.44. That supports a large change's direction, and not its size. The other quantities are unchecked. No measured shift was compared for Ca. No measured shift was compared for Pr.", "limits": "There is no silicon channel, gate metal or fixed charge, and the layer was put at the interface by hand. The potentials have no explicit long-range electrostatics. PET-MAD's energies favour large dipoles more than r²SCAN's do, so it probably exaggerates differences between layers. The slab's free faces can set its gap. The melt's height is fixed by an assumed volume for each oxide, which the added thickness mostly repeats.", "note": "This is one small glass. Its step scatters from glass to glass by 0.6 to 1.2 V, depending on the layer, so only the mean of many is a prediction. A state's shares are as our DFT code divides it among the atoms, and another division would give other shares.", "caution": "Some of these results are doubtful; see the notes after them.", "zero_of_the_shifts": "The blank only adds HfO₂ to HfO₂, which should shift nothing, yet its vacuum step lies 0.26 ± 0.05 V from that of the stack with no layer, for an unknown cause. So the zero of these shifts is unsure by about that much, and those from the blank were mostly more negative than the measured ones.", "threshold_shift_of_all_cells_V": {"mean": -0.807, "standard_error": 0.086, "cells": 125, "mean_from_the_stack_with_no_layer": -0.549}, "r2SCAN": {"vacuum_step_hafnia_less_silica_eV": -0.141, "slab_gap_eV": 3.801, "highest_filled_state_shares": {"Si": 0.0, "O": 0.94, "Hf": 0.04, "Pr": 0.01, "Ca": 0.0}, "lowest_empty_state_shares": {"Si": 0.15, "O": 0.69, "Hf": 0.04, "Pr": 0.06, "Ca": 0.06}, "threshold_shift_V": -1.459, "largest_force_left_eV_per_angstrom": 0.106, "dopants": {"Ca": {"effective_coordination_number": 4.27, "oxygen_bond_angstrom": 2.313, "share_of_its_oxygens_on_Si": 0.56, "share_of_its_oxygens_on_Hf": 0.62}, "Pr": {"effective_coordination_number": 5.89, "oxygen_bond_angstrom": 2.39, "share_of_its_oxygens_on_Si": 0.39, "share_of_its_oxygens_on_Hf": 0.78}}, "Si_O_Si_bridges": 40, "oxygens_on_one_Si": 16, "O_O_bonds": 0}, "structure_from_the_learned_potentials": {"cell_angstrom": [10.5, 10.5, 29.0], "elements": "Si Si Si Si O Si O O O O O O O O Si O Si O O O O Si Si O Si O Si Si O Si O Si O O Si O O Si Si O Si O O O Si O Si O O O O O O O O Si O O O Si O O O O O O Si O O O Si O O O O Hf Hf Hf O O Hf O Hf O Hf O O Hf O O Hf Hf O O Hf Hf O O Hf Hf O O O O Hf O O Hf O Hf O O Hf O O O O O O O Hf O O O O Hf Hf O O O O O Hf Hf O O O O O O O O Hf Hf Pr Ca O O Pr Ca O Ca Pr O O O Pr O O Ca O O", "tags": "101101010100101010011001100100000010100100011100110111110010110101011110122222222111122111122121111111221112212121212212111211212211122212122222111111111111111111", "positions_angstrom": [[9.332, 8.552, 13.5], [0.029, 0.477, 6.231], [4.182, 1.176, 11.038], [1.385, 0.874, 9.828], [0.359, 4.674, 5.592], [9.699, 2.764, 11.097], [9.82, 3.483, 7.614], [8.9, 2.606, 12.454], [0.684, 6.24, 7.802], [8.086, 8.585, 12.256], [0.181, 1.954, 5.58], [3.672, 9.9, 7.883], [9.623, 7.613, 10.018], [10.15, 7.222, 5.603], [4.292, 3.896, 9.512], [7.643, 7.976, 5.681], [10.206, 6.381, 9.11], [6.54, 6.491, 7.479], [8.519, 3.264, 5.311], [4.87, 10.405, 10.23], [3.133, 5.81, 14.54], [5.299, 6.483, 8.491], [2.772, 0.63, 7.282], [4.653, 1.001, 12.575], [9.226, 8.748, 11.069], [7.267, 3.893, 7.533], [9.726, 9.904, 8.752], [1.637, 4.746, 10.916], [4.418, 3.445, 7.982], [9.18, 8.419, 6.108], [9.658, 9.838, 5.432], [4.358, 3.107, 6.412], [4.987, 6.878, 5.4], [2.139, 1.494, 8.51], [2.715, 1.716, 16.236], [1.559, 10.446, 6.44], [5.677, 5.458, 13.461], [0.732, 6.16, 6.172], [6.57, 6.749, 5.891], [5.269, 8.008, 9.094], [3.713, 6.039, 6.063], [9.44, 8.628, 7.727], [3.912, 6.239, 7.667], [4.698, 2.629, 10.474], [4.126, 9.181, 9.325], [2.265, 5.379, 12.232], [8.556, 4.02, 8.488], [9.779, 0.637, 7.676], [9.495, 7.018, 13.92], [4.06, 0.721, 16.218], [2.232, 6.563, 5.67], [0.04, 1.586, 10.357], [5.237, 5.259, 9.613], [10.437, 8.854, 12.208], [8.641, 3.321, 9.95], [6.305, 6.833, 16.663], [7.074, 5.351, 5.24], [8.817, 5.601, 8.811], [2.728, 2.712, 17.554], [9.993, 3.36, 6.003], [0.746, 5.874, 10.224], [2.546, 0.98, 10.97], [3.708, 4.437, 5.715], [0.747, 9.91, 9.401], [3.584, 1.677, 6.323], [0.517, 3.709, 11.519], [7.146, 3.866, 5.909], [2.732, 4.173, 9.886], [2.996, 8.561, 10.23], [8.741, 9.939, 10.051], [4.593, 6.435, 14.07], [5.812, 2.971, 5.678], [0.852, 2.633, 19.764], [0.781, 6.579, 23.707], [7.784, 6.578, 23.7], [4.284, 10.46, 22.229], [6.033, 2.624, 23.33], [7.783, 10.462, 22.231], [6.033, 4.095, 21.937], [9.535, 6.623, 21.744], [9.532, 2.624, 23.336], [4.284, 8.054, 19.439], [2.514, 6.793, 16.213], [7.804, 2.706, 20.042], [9.683, 6.33, 15.878], [6.034, 6.622, 21.744], [9.534, 4.095, 21.946], [5.089, 1.442, 14.555], [9.498, 4.527, 14.927], [4.352, 5.573, 20.121], [7.761, 9.464, 18.453], [7.784, 5.21, 22.227], [7.779, 3.772, 23.757], [0.769, 7.711, 15.878], [0.784, 5.212, 22.232], [7.813, 4.067, 18.564], [3.178, 2.618, 14.887], [7.728, 7.982, 19.857], [2.541, 1.531, 19.688], [4.301, 9.691, 18.115], [2.575, 0.168, 18.259], [6.114, 0.207, 18.097], [2.53, 1.375, 21.747], [2.532, 9.348, 21.946], [9.564, 1.497, 19.608], [0.638, 0.19, 20.095], [6.224, 8.209, 17.56], [0.781, 10.462, 22.233], [6.035, 1.372, 21.747], [5.974, 6.857, 19.696], [2.529, 6.626, 21.749], [6.243, 2.992, 18.044], [4.283, 5.21, 22.228], [6.628, 2.618, 14.813], [4.285, 6.577, 23.702], [9.206, 8.148, 17.768], [9.532, 9.346, 21.941], [4.284, 3.769, 23.755], [4.37, 0.148, 20.061], [6.034, 9.344, 21.94], [6.003, 1.642, 19.63], [7.832, 0.168, 20.104], [7.718, 5.462, 20.07], [0.783, 1.329, 23.707], [0.794, 5.571, 20.066], [9.592, 6.949, 19.485], [2.533, 2.624, 23.332], [0.909, 7.948, 19.225], [7.782, 9.02, 23.757], [0.78, 9.022, 23.758], [9.113, 0.336, 17.82], [1.07, 5.259, 16.018], [2.533, 6.89, 19.696], [2.532, 7.874, 23.334], [4.284, 9.019, 23.756], [0.783, 3.772, 23.76], [9.364, 5.597, 17.935], [7.783, 1.329, 23.706], [2.743, 5.843, 17.971], [4.282, 1.327, 23.701], [2.533, 4.096, 21.943], [9.532, 1.375, 21.75], [6.034, 7.872, 23.33], [9.532, 7.873, 23.33], [7.658, 4.33, 13.667], [5.831, 9.329, 12.643], [1.24, 1.144, 15.989], [4.238, 2.651, 19.809], [1.421, 4.064, 14.101], [2.232, 7.7, 12.0], [9.234, 9.649, 14.614], [4.379, 4.178, 18.229], [0.817, 4.13, 18.096], [4.985, 6.818, 15.696], [6.262, 10.401, 14.535], [3.097, 8.51, 16.988], [0.681, 9.623, 17.295], [4.283, 7.785, 13.227], [9.347, 2.919, 18.034], [8.164, 0.892, 15.436], [6.16, 5.728, 17.904], [7.593, 6.455, 15.809]]}, "structure_after_r2SCAN": {"cell_angstrom": [10.5, 10.5, 29.0], "elements": "Si Si Si Si O Si O O O O O O O O Si O Si O O O O Si Si O Si O Si Si O Si O Si O O Si O O Si Si O Si O O O Si O Si O O O O O O O O Si O O O Si O O O O O O Si O O O Si O O O O Hf Hf Hf O O Hf O Hf O Hf O O Hf O O Hf Hf O O Hf Hf O O Hf Hf O O O O Hf O O Hf O Hf O O Hf O O O O O O O Hf O O O O Hf Hf O O O O O Hf Hf O O O O O O O O Hf Hf Pr Ca O O Pr Ca O Ca Pr O O O Pr O O Ca O O", "tags": "101101010100101010011001100100000010100100011100110111110010110101011110122222222111122111122121111111221112212121212212111211212211122212122222111111111111111111", "positions_angstrom": [[9.48, 8.607, 13.494], [0.029, 0.477, 6.231], [4.237, 1.158, 10.999], [1.418, 0.831, 9.828], [0.359, 4.674, 5.592], [9.734, 2.721, 11.058], [9.82, 3.483, 7.614], [8.932, 2.499, 12.391], [0.684, 6.24, 7.802], [8.192, 8.633, 12.293], [0.181, 1.954, 5.58], [3.672, 9.9, 7.883], [9.608, 7.63, 10.014], [10.15, 7.222, 5.603], [4.292, 3.908, 9.506], [7.643, 7.976, 5.681], [10.192, 6.401, 9.104], [6.54, 6.491, 7.479], [8.519, 3.264, 5.311], [4.915, 10.421, 10.15], [3.485, 5.51, 14.342], [5.299, 6.483, 8.491], [2.772, 0.63, 7.282], [4.776, 0.951, 12.501], [9.287, 8.782, 11.073], [7.267, 3.893, 7.533], [9.726, 9.904, 8.752], [1.628, 4.762, 10.866], [4.418, 3.445, 7.982], [9.18, 8.419, 6.108], [9.658, 9.838, 5.432], [4.358, 3.107, 6.412], [4.987, 6.878, 5.4], [2.139, 1.494, 8.51], [2.981, 1.483, 16.085], [1.559, 10.446, 6.44], [5.965, 5.427, 13.078], [0.732, 6.16, 6.172], [6.57, 6.749, 5.891], [5.269, 8.006, 9.085], [3.713, 6.039, 6.063], [9.44, 8.628, 7.727], [3.912, 6.239, 7.667], [4.693, 2.638, 10.459], [4.135, 9.183, 9.322], [2.272, 5.403, 12.163], [8.556, 4.02, 8.488], [9.779, 0.637, 7.676], [9.664, 7.075, 13.861], [4.364, 0.547, 16.076], [2.232, 6.563, 5.67], [0.068, 1.537, 10.335], [5.25, 5.259, 9.605], [10.531, 8.935, 12.155], [8.668, 3.295, 9.928], [6.646, 6.509, 16.43], [7.074, 5.351, 5.24], [8.817, 5.601, 8.811], [2.99, 2.449, 17.422], [9.993, 3.36, 6.003], [0.713, 5.877, 10.212], [2.593, 0.958, 10.959], [3.708, 4.437, 5.715], [0.762, 9.882, 9.37], [3.584, 1.677, 6.323], [0.558, 3.67, 11.452], [7.146, 3.866, 5.909], [2.733, 4.204, 9.837], [3.022, 8.596, 10.266], [8.753, 9.954, 10.049], [4.867, 6.266, 13.84], [5.812, 2.971, 5.678], [1.177, 2.356, 19.564], [1.139, 6.292, 23.451], [8.142, 6.292, 23.444], [4.642, 10.173, 21.973], [6.391, 2.338, 23.074], [8.141, 10.175, 21.975], [6.391, 3.808, 21.681], [9.894, 6.337, 21.488], [9.89, 2.337, 23.08], [4.663, 7.78, 19.171], [2.887, 6.534, 15.998], [8.174, 2.432, 19.792], [10.054, 6.183, 15.695], [6.392, 6.336, 21.488], [9.892, 3.808, 21.69], [5.34, 1.373, 14.451], [9.931, 4.478, 14.558], [4.715, 5.299, 19.872], [8.133, 9.155, 18.193], [8.142, 4.923, 21.971], [8.137, 3.485, 23.501], [1.184, 7.512, 15.553], [1.142, 4.925, 21.976], [8.163, 3.775, 18.322], [3.41, 2.447, 14.782], [8.112, 7.696, 19.6], [2.88, 1.272, 19.439], [4.653, 9.448, 17.852], [2.909, -0.131, 18.051], [6.511, -0.085, 17.802], [2.888, 1.089, 21.491], [2.89, 9.061, 21.69], [9.927, 1.213, 19.363], [0.973, -0.105, 19.827], [6.631, 7.9, 17.283], [1.139, 10.175, 21.976], [6.393, 1.085, 21.491], [6.337, 6.568, 19.457], [2.888, 6.339, 21.493], [6.609, 2.681, 17.79], [4.641, 4.924, 21.972], [6.83, 2.586, 14.79], [4.643, 6.29, 23.446], [9.572, 7.824, 17.445], [9.89, 9.06, 21.685], [4.642, 3.483, 23.499], [4.757, -0.136, 19.791], [6.392, 9.057, 21.684], [6.372, 1.337, 19.38], [8.169, -0.122, 19.846], [8.071, 5.178, 19.819], [1.141, 1.043, 23.451], [1.14, 5.31, 19.823], [9.958, 6.661, 19.248], [2.891, 2.337, 23.076], [1.273, 7.655, 18.93], [8.14, 8.734, 23.501], [1.138, 8.735, 23.502], [9.488, 0.036, 17.613], [1.393, 5.069, 15.886], [2.922, 6.644, 19.448], [2.89, 7.588, 23.078], [4.642, 8.732, 23.5], [1.141, 3.485, 23.504], [9.704, 5.315, 17.707], [8.141, 1.042, 23.45], [3.12, 5.569, 17.752], [4.64, 1.041, 23.445], [2.891, 3.81, 21.687], [9.891, 1.088, 21.494], [6.392, 7.586, 23.074], [9.89, 7.586, 23.074], [7.866, 4.242, 13.628], [5.938, 9.27, 12.562], [1.542, 0.86, 15.814], [4.611, 2.355, 19.566], [1.672, 3.905, 13.936], [2.318, 7.71, 12.086], [9.474, 9.681, 14.634], [4.728, 3.881, 17.998], [1.142, 3.908, 17.928], [5.329, 6.545, 15.462], [6.506, 10.351, 14.386], [3.481, 8.246, 16.747], [1.023, 9.358, 17.044], [4.429, 7.672, 13.153], [9.682, 2.629, 17.725], [8.361, 0.859, 15.561], [6.484, 5.422, 17.669], [7.908, 6.037, 15.575]]}, "notes_on_the_results": {"known_limit": "Where our DFT code holds a lanthanide's 4f shell in the core, it uses pslibrary's PAW files with an added f projector. That projector was set by agreement with VASP, so a repeat in VASP isn't wholly independent. "}, "run_times": ["melt and quench of 2 cells with the learned potential PET-MAD, 64 runs (162 atoms): 2,072 to 5,404 s each on 4 vCPUs (AMD EPYC, Intel Xeon).", "r²SCAN relaxation in our DFT code, 126 runs (162 atoms): 146 to 1,388 s each on 16 vCPUs (AMD EPYC, Intel Xeon).", "HSE06 single point in our DFT code, 4 runs (162 atoms): 453 to 1,267 s each on 16 vCPUs (AMD EPYC, Intel Xeon)."]}